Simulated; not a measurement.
{"formula": "AgAu4Al", "space_group": "Cmmm", "property": "electric field gradients and quadrupole couplings", "method": {"name": "r²SCAN", "program": "dft", "known_error": "These runs use's own PAW data, which differ from the ground state's."}, "notes": ["The gradients are for atoms at rest. Vzz is the tensor's principal value of largest size. A coupling is the size of eQVzz/h, for the isotope's tabulated quadrupole moment Q (Stone, IAEA, INDC(NDS)-0833, 2021). A site's number counts its element's sites in the structure's order.", "Spin–orbit coupling is left out, which can move the gradients at and beside Au. In our tests it moved some heavy elements' by next to nothing, and Bi's in Bi₂Se₃ by over half."], "caution": "Some of these results are doubtful; see the notes after them.", "structure": {"cell": {"a": 4.271, "b": 23.513, "c": 4.301}, "sites": [["Ag", "4i", 0, 0.2905, 0], ["Au", "2a", 0, 0, 0], ["Au", "2c", 0.5, 0, 0.5], ["Au", "4i", 0, 0.1251, 0], ["Au", "4j", 0, 0.2091, 0.5], ["Au", "4j", 0, 0.3741, 0.5], ["Al", "4j", 0, 0.0649, 0.5]], "relaxed_in": "r²SCAN", "starting_structure": "a calculated one from the Alexandria database"}, "values": {"sites": {"Ag": {"Vzz_1e21_V_per_m2": -1.51, "asymmetry": 0.01}, "Au1": {"Vzz_1e21_V_per_m2": 10.5, "asymmetry": 0.1, "Vzz_axis": "along a", "isotope": "197Au", "quadrupole_coupling_size_MHz": 139, "highest_NQR_line_MHz": 69.9}, "Au2": {"Vzz_1e21_V_per_m2": 9.9, "asymmetry": 0.09, "Vzz_axis": "along c", "isotope": "197Au", "quadrupole_coupling_size_MHz": 131, "highest_NQR_line_MHz": 65.6}, "Au3": {"Vzz_1e21_V_per_m2": 6.47, "asymmetry": 0.52, "Vzz_axis": "along a", "isotope": "197Au", "quadrupole_coupling_size_MHz": 85.6, "highest_NQR_line_MHz": 44.7}, "Au4": {"Vzz_1e21_V_per_m2": 3.36, "asymmetry": 0.33, "Vzz_axis": "along c", "isotope": "197Au", "quadrupole_coupling_size_MHz": 44.4, "highest_NQR_line_MHz": 22.6}, "Au5": {"Vzz_1e21_V_per_m2": 6.39, "asymmetry": 0.43, "Vzz_axis": "along c", "isotope": "197Au", "quadrupole_coupling_size_MHz": 84.5, "highest_NQR_line_MHz": 43.5}, "Al": {"Vzz_1e21_V_per_m2": 0.82, "asymmetry": 0.09, "isotope": "27Al", "quadrupole_coupling_size_MHz": 2.92, "highest_NQR_line_MHz": 0.874}}}, "ground_state": {"method": "r²SCAN", "program": "dft", "energy_above_hull_meV_per_atom": 23, "magnetic_order": "none"}, "notes_on_the_results": {"notes": ["At Au1, a coarser mesh of k-points changes the gradient by 18%.", "At Au2, a coarser mesh of k-points changes the gradient by 15%.", "At Au3, a coarser mesh of k-points changes the gradient by 19%.", "At Au4, a coarser mesh of k-points changes the gradient by 12%.", "At Au5, a coarser mesh of k-points changes the gradient by 16%.", "By Löwdin's projections in the DFT code, Au1's d orbitals hold 9.69 electrons, and dxy + dx²−y² − (dxz + dyz)/2 − dz² is −0.13, with z along the axis of Vzz; Au2's d orbitals hold 9.69 electrons, and dxy + dx²−y² − (dxz + dyz)/2 − dz² is −0.13, with z along the axis of Vzz; Au3's d orbitals hold 9.72 electrons, and dxy + dx²−y² − (dxz + dyz)/2 − dz² is −0.08, with z along the axis of Vzz. These counts move charge from anions to cations, so they compare only between sites with like neighbours, and to about 0.03 electron. A positive imbalance makes Vzz more positive, but uneven p orbitals, which aren't counted, often outweigh it.", "The gradient at Au1, Au2, Au3, Au4 and Au5 is less sure than the known error says. Those of linear gold(I) were 11 to 38% too small, and those of square-planar gold(III) up to 1.9 mm/s off, most of all where the measured one is near zero.", "At Ag and Al, a coarser mesh of k-points may change the gradient by up to a quarter, or by 0.04 × 10²¹ V/m² where it is small."]}, "run_times": {"this_property": ["r²SCAN single point with electric field gradients (12 atoms, 880 k-points): 2.8 min on 4 vCPUs (Intel Xeon).", "r²SCAN single point with electric field gradients on a coarser k-mesh as a check (12 atoms, 480 k-points): 82 s on 4 vCPUs (Intel Xeon).", "r²SCAN single point (12 atoms, 480 k-points): 9 s on 16 vCPUs (AMD EPYC).", "Together these used 19 vCPU-minutes."]}}